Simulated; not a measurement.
{"material": "amorphous SiO₂/largely crystalline HfO₂ with an oxide layer of 75% Ga and 25% Sn", "family": "dipole layers between amorphous silica and largely crystalline hafnia", "design": {"dopant": "Ga", "codopant": "Sn", "share": 25}, "added_cations_1e14_per_cm2": {"Ga": 5.44, "Sn": 1.81}, "method": "Learned potentials made this structure. NEP89 quenched the two films, and PET-MAD relaxed them, and then, with every mass set to 25 u, melted the middle of the stack at 5000 K, held it at 3200 K for 4.5 ps, cooled it to 1400 K in 9 ps and then to 100 K, and relaxed it. r²SCAN at 500 eV (PAW, Γ point, dipole correction) then relaxed it for up to 12 steps, towards 0.12 eV/Å. Atoms tagged 0 stayed where the potentials put them, and those tagged 2 moved as one body. The undoped stacks' and crystalline oxides' values were calculated beforehand in the DFT code, with the same PAW files. A threshold shift is the vacuum step of a blank, which is the same stack with a layer of HfO₂, less this stack's.", "check_against_measurements": "This method missed its check: for six elements, differences between mean shifts were 0.32 V off, where 0.25 was allowed and predicting no change gives 0.44. That supports a large change's direction, and not its size. The other quantities are unchecked. No measured shift was compared for Ga. No measured shift was compared for Sn.", "limits": "There is no silicon channel, gate metal or fixed charge, and the layer was put at the interface by hand. The potentials have no explicit long-range electrostatics. PET-MAD's energies favour large dipoles more than r²SCAN's do, so it probably exaggerates differences between layers. The slab's free faces can set its gap. The melt's height is fixed by an assumed volume for each oxide, which the added thickness mostly repeats.", "note": "This is one small glass. Its step scatters from glass to glass by 0.6 to 1.2 V, depending on the layer, so only the mean of many is a prediction. A state's shares are as the DFT code divides it among the atoms, and another division would give other shares.", "zero_of_the_shifts": "The blank only adds HfO₂ to HfO₂, which should shift nothing, yet its vacuum step lies 0.26 ± 0.05 V from that of the stack with no layer, for an unknown cause. So the zero of these shifts is unsure by about that much, and those from the blank were mostly more negative than the measured ones.", "threshold_shift_of_all_cells_V": {"mean": 0.078, "standard_error": 0.067, "cells": 119, "mean_from_the_stack_with_no_layer": 0.344}, "r2SCAN": {"vacuum_step_hafnia_less_silica_eV": -2.178, "slab_gap_eV": 3.475, "highest_filled_state_shares": {"O": 0.96, "Si": 0.02, "Hf": 0.0, "Ga": 0.02, "Sn": 0.01}, "lowest_empty_state_shares": {"O": 0.6, "Si": 0.03, "Hf": 0.05, "Ga": 0.05, "Sn": 0.28}, "threshold_shift_V": 0.756, "largest_force_left_eV_per_angstrom": 0.091, "dopants": {"Ga": {"effective_coordination_number": 4.0, "oxygen_bond_angstrom": 1.852, "share_of_its_oxygens_on_Si": 0.5, "share_of_its_oxygens_on_Hf": 0.4}, "Sn": {"effective_coordination_number": 4.25, "oxygen_bond_angstrom": 1.976, "share_of_its_oxygens_on_Si": 0.56, "share_of_its_oxygens_on_Hf": 0.44}}, "Si_O_Si_bridges": 40, "oxygens_on_one_Si": 16, "O_O_bonds": 0}, "structure_from_the_learned_potentials": {"cell_angstrom": [10.5, 10.5, 29.0], "elements": "O O Si O O O O O O Si Si O Si Si Si O O O Si O O O Si O O O Si Si O O Si O O O Si O Si O O Si O O O O O Si O Si O Si Si O O Si Si Si O O O O O Si O O O O Si Si O O O O Hf Hf O Hf O O Hf O Hf O O Hf Hf O Hf O Hf O O O O O O Hf O O O O O Hf O Hf O O Hf Hf O O Hf O O O O O O O O O Hf O O O O Hf O O Hf Hf Hf O O Hf O Hf Hf O O O O O Hf O Ga O Sn O O Ga O O O Ga Ga O Ga O O O O O Ga Sn O", "tags": "100001000111110101000100000111101001000111011101100111001001000100101010111212121111222121222211111122111121212122212122121122121111222222221122111111111111111111111", "positions_angstrom": [[5.08, 4.179, 10.205], [2.27, 1.735, 8.449], [4.449, 5.534, 6.251], [8.019, 7.15, 5.258], [8.524, 3.012, 6.483], [5.122, 8.263, 17.988], [5.318, 6.712, 5.51], [0.569, 9.319, 8.698], [6.514, 10.289, 7.749], [2.779, 0.771, 9.656], [1.451, 6.818, 12.491], [5.805, 8.726, 9.765], [0.611, 1.172, 11.641], [1.31, 0.372, 16.444], [6.81, 8.898, 8.566], [10.025, 0.227, 12.454], [5.598, 1.404, 5.886], [8.336, 9.038, 9.185], [6.651, 0.181, 6.15], [6.735, 7.722, 7.456], [9.37, 0.597, 7.902], [3.872, 1.704, 13.562], [8.494, 4.187, 7.596], [1.124, 5.967, 8.374], [9.398, 8.479, 6.949], [2.342, 7.92, 7.227], [1.857, 1.486, 6.861], [9.635, 3.493, 10.258], [4.587, 8.708, 11.942], [2.98, 6.808, 13.043], [7.884, 3.339, 12.776], [7.057, 4.287, 8.296], [2.256, 3.413, 14.784], [2.818, 5.676, 6.157], [5.484, 4.293, 8.64], [1.359, 2.051, 12.76], [4.62, 2.615, 6.383], [8.17, 0.663, 5.714], [8.886, 5.684, 7.179], [6.103, 8.495, 11.335], [0.704, 5.625, 13.251], [6.587, 6.978, 11.528], [1.88, 10.378, 6.629], [1.702, 0.323, 10.802], [0.066, 4.76, 10.581], [1.372, 5.406, 9.88], [4.791, 5.529, 7.846], [4.082, 7.916, 13.226], [7.078, 9.579, 11.978], [1.972, 9.331, 7.862], [1.638, 6.504, 6.907], [8.305, 3.553, 11.172], [10.33, 2.074, 10.583], [3.675, 3.483, 10.671], [9.27, 1.555, 6.579], [6.573, 7.714, 5.836], [1.67, 6.634, 10.884], [0.367, 1.914, 6.302], [4.869, 4.063, 5.651], [3.316, 3.768, 12.237], [4.868, 2.918, 7.985], [9.285, 6.987, 6.297], [3.149, 9.836, 8.854], [7.494, 1.787, 13.052], [9.59, 3.572, 8.624], [6.321, 9.27, 5.364], [2.662, 2.799, 13.366], [9.541, 9.507, 8.205], [3.744, 1.849, 10.435], [3.066, 2.214, 6.064], [2.528, 4.264, 9.818], [0.346, 6.641, 5.906], [3.488, 1.886, 18.439], [8.557, 9.5, 19.575], [10.282, 0.425, 19.955], [3.24, 0.72, 22.204], [3.147, 8.444, 19.564], [8.49, 9.812, 21.726], [3.402, 6.872, 18.285], [6.738, 7.407, 23.739], [10.061, 6.771, 18.026], [10.208, 5.605, 20.01], [3.297, 5.674, 20.07], [5.002, 9.574, 19.606], [10.239, 5.968, 22.216], [3.236, 4.593, 23.689], [8.493, 3.303, 23.312], [1.51, 6.07, 18.226], [4.991, 8.554, 23.31], [2.874, 0.988, 16.474], [1.491, 7.084, 21.923], [4.988, 1.838, 21.919], [4.99, 7.086, 21.921], [3.237, 9.844, 23.672], [10.398, 3.147, 19.49], [6.812, 6.982, 18.413], [8.343, 2.896, 18.05], [6.75, 8.433, 19.867], [9.133, 3.724, 13.745], [8.404, 5.623, 18.092], [10.238, 7.406, 23.738], [3.24, 5.967, 22.216], [2.132, 3.358, 17.816], [8.548, 4.272, 19.6], [5.125, 2.97, 18.057], [8.4, 0.406, 18.149], [6.739, 5.97, 22.213], [1.542, 4.428, 19.571], [10.243, 2.153, 23.732], [6.864, 7.36, 16.259], [8.49, 8.557, 23.31], [3.618, 9.012, 14.354], [8.495, 4.562, 21.733], [1.494, 1.837, 21.914], [1.485, 9.809, 21.725], [8.782, 9.488, 14.392], [6.742, 9.849, 23.682], [5.594, 10.084, 15.687], [4.995, 9.81, 21.726], [10.244, 4.596, 23.69], [1.423, 9.554, 19.663], [3.24, 2.15, 23.739], [6.742, 0.421, 20.124], [5.091, 5.719, 18.154], [4.985, 4.56, 21.733], [4.989, 3.303, 23.314], [3.312, 3.18, 19.96], [6.74, 4.596, 23.684], [5.059, 4.349, 19.661], [5.055, 8.134, 15.888], [6.758, 1.726, 18.564], [3.129, 0.477, 19.957], [8.488, 7.086, 21.921], [10.242, 0.718, 22.206], [6.74, 2.156, 23.735], [1.49, 8.553, 23.31], [6.74, 0.721, 22.207], [3.242, 7.404, 23.742], [10.239, 9.847, 23.681], [8.491, 1.837, 21.919], [1.179, 10.295, 14.975], [9.917, 7.173, 15.962], [1.492, 3.302, 23.312], [1.49, 4.558, 21.73], [0.068, 9.483, 13.802], [1.257, 9.886, 17.694], [4.035, 0.389, 14.903], [5.057, 0.497, 18.218], [8.496, 8.156, 18.061], [8.347, 7.912, 15.312], [0.752, 8.222, 12.792], [10.406, 8.279, 19.548], [5.357, 7.188, 14.003], [6.695, 6.092, 13.08], [8.13, 0.134, 12.926], [6.758, 3.151, 20.002], [9.803, 1.704, 18.42], [10.421, 4.647, 16.308], [0.34, 1.66, 16.781], [3.381, 7.236, 16.369], [6.779, 5.691, 20.086], [6.619, 4.309, 13.074], [1.201, 3.404, 16.24], [9.805, 5.386, 14.58], [8.259, 6.565, 13.996]]}, "structure_after_r2SCAN": {"cell_angstrom": [10.5, 10.5, 29.0], "elements": "O O Si O O O O O O Si Si O Si Si Si O O O Si O O O Si O O O Si Si O O Si O O O Si O Si O O Si O O O O O Si O Si O Si Si O O Si Si Si O O O O O Si O O O O Si Si O O O O Hf Hf O Hf O O Hf O Hf O O Hf Hf O Hf O Hf O O O O O O Hf O O O O O Hf O Hf O O Hf Hf O O Hf O O O O O O O O O Hf O O O O Hf O O Hf Hf Hf O O Hf O Hf Hf O O O O O Hf O Ga O Sn O O Ga O O O Ga Ga O Ga O O O O O Ga Sn O", "tags": "100001000111110101000100000111101001000111011101100111001001000100101010111212121111222121222211111122111121212122212122121122121111222222221122111111111111111111111", "positions_angstrom": [[5.136, 4.197, 10.209], [2.27, 1.735, 8.449], [4.449, 5.534, 6.251], [8.019, 7.15, 5.258], [8.524, 3.012, 6.483], [5.612, 8.156, 18.0], [5.318, 6.712, 5.51], [0.569, 9.319, 8.698], [6.514, 10.289, 7.749], [2.832, 0.777, 9.632], [1.726, 6.773, 12.484], [5.885, 8.711, 9.832], [0.741, 1.204, 11.643], [1.774, 0.303, 16.43], [6.81, 8.898, 8.566], [10.224, 0.212, 12.477], [5.598, 1.404, 5.886], [8.34, 9.036, 9.179], [6.651, 0.181, 6.15], [6.735, 7.722, 7.456], [9.37, 0.597, 7.902], [4.025, 1.524, 13.382], [8.494, 4.187, 7.596], [1.124, 5.967, 8.374], [9.398, 8.479, 6.949], [2.342, 7.92, 7.227], [1.857, 1.486, 6.861], [9.714, 3.497, 10.257], [4.882, 8.73, 12.101], [3.275, 6.736, 12.979], [8.096, 3.294, 12.862], [7.057, 4.287, 8.296], [2.619, 3.276, 14.795], [2.818, 5.676, 6.157], [5.484, 4.293, 8.64], [1.491, 2.078, 12.765], [4.62, 2.615, 6.383], [8.17, 0.663, 5.714], [8.886, 5.684, 7.179], [6.336, 8.488, 11.373], [1.021, 5.545, 13.239], [6.833, 6.969, 11.555], [1.88, 10.378, 6.629], [1.804, 0.328, 10.815], [0.126, 4.781, 10.57], [1.442, 5.401, 9.868], [4.791, 5.529, 7.846], [4.362, 7.822, 13.3], [7.351, 9.566, 11.975], [1.972, 9.331, 7.862], [1.638, 6.504, 6.907], [8.436, 3.522, 11.247], [10.45, 2.093, 10.585], [3.747, 3.467, 10.648], [9.27, 1.555, 6.579], [6.573, 7.714, 5.836], [1.834, 6.605, 10.869], [0.367, 1.914, 6.302], [4.869, 4.063, 5.651], [3.481, 3.723, 12.23], [4.868, 2.918, 7.985], [9.285, 6.987, 6.297], [3.149, 9.836, 8.854], [7.723, 1.744, 13.171], [9.59, 3.572, 8.624], [6.321, 9.27, 5.364], [2.872, 2.708, 13.329], [9.541, 9.507, 8.205], [3.826, 1.844, 10.382], [3.066, 2.214, 6.064], [2.572, 4.229, 9.817], [0.346, 6.641, 5.906], [4.016, 1.772, 18.395], [9.089, 9.355, 19.566], [10.819, 0.302, 19.97], [3.787, 0.572, 22.198], [3.66, 8.316, 19.578], [9.036, 9.664, 21.719], [3.914, 6.746, 18.3], [7.285, 7.259, 23.733], [10.569, 6.627, 17.954], [10.727, 5.478, 20.0], [3.832, 5.536, 20.068], [5.519, 9.467, 19.593], [10.786, 5.82, 22.209], [3.782, 4.446, 23.683], [9.04, 3.155, 23.306], [2.021, 5.946, 18.23], [5.538, 8.407, 23.304], [3.348, 0.887, 16.415], [2.038, 6.936, 21.917], [5.535, 1.691, 21.913], [5.537, 6.938, 21.915], [3.784, 9.696, 23.666], [10.935, 3.025, 19.507], [7.32, 6.871, 18.399], [8.886, 2.769, 18.077], [7.274, 8.311, 19.851], [9.383, 3.666, 13.799], [8.906, 5.499, 18.079], [10.785, 7.258, 23.732], [3.787, 5.819, 22.21], [2.645, 3.264, 17.806], [9.071, 4.161, 19.596], [5.652, 2.852, 18.05], [8.934, 0.27, 18.156], [7.286, 5.822, 22.206], [2.067, 4.304, 19.565], [10.79, 2.006, 23.726], [7.293, 7.31, 16.26], [9.037, 8.41, 23.304], [3.882, 8.883, 14.465], [9.042, 4.414, 21.726], [2.041, 1.69, 21.907], [2.032, 9.662, 21.719], [9.1, 9.446, 14.417], [7.289, 9.702, 23.676], [5.991, 10.039, 15.506], [5.542, 9.663, 21.72], [10.791, 4.448, 23.684], [1.955, 9.432, 19.648], [3.786, 2.002, 23.733], [7.273, 0.295, 20.112], [5.612, 5.604, 18.155], [5.532, 4.412, 21.727], [5.536, 3.155, 23.308], [3.846, 3.041, 19.935], [7.287, 4.449, 23.678], [5.587, 4.217, 19.648], [5.48, 8.094, 15.906], [7.286, 1.608, 18.562], [3.676, 0.354, 19.933], [9.035, 6.939, 21.915], [10.788, 0.571, 22.2], [7.286, 2.009, 23.729], [2.037, 8.406, 23.304], [7.286, 0.573, 22.201], [3.789, 7.256, 23.735], [10.786, 9.7, 23.674], [9.038, 1.69, 21.913], [1.511, 10.272, 14.963], [10.307, 7.072, 15.908], [2.039, 3.155, 23.305], [2.037, 4.411, 21.724], [0.377, 9.491, 13.786], [1.776, 9.809, 17.681], [4.385, 0.288, 14.755], [5.592, 0.371, 18.186], [9.019, 8.019, 18.051], [8.744, 7.84, 15.273], [1.052, 8.174, 12.849], [10.952, 8.156, 19.498], [5.653, 7.091, 14.054], [7.002, 6.056, 13.088], [8.361, 0.093, 12.996], [7.285, 3.021, 20.003], [10.328, 1.572, 18.462], [10.875, 4.611, 16.306], [0.828, 1.591, 16.824], [3.847, 7.135, 16.401], [7.316, 5.564, 20.077], [6.856, 4.282, 13.198], [1.626, 3.327, 16.283], [10.148, 5.302, 14.578], [8.607, 6.503, 13.964]]}, "run_times": ["melt and quench of 2 cells with the learned potential PET-MAD, 64 runs (165 atoms): 4,170 to 7,216 s each on 4 vCPUs (AMD EPYC).", "r²SCAN relaxation, 128 runs (165 atoms): 129 to 1,462 s each on 16 vCPUs (AMD EPYC, Intel Xeon).", "HSE06 single point, 4 runs (165 atoms): 573 to 1,313 s each on 16 vCPUs (AMD EPYC, Intel Xeon)."]}